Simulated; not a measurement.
{"formula": "Sr2Nb2O7", "space_group": "Cmc2_1", "property": "the electronic and static permittivities, Born charges and optical vibrations at Γ", "method": {"name": "the dielectric response, starting from the crystal as relaxed in r²SCAN+rVV10", "program": "our DFT code", "run_in": "r²SCAN+rVV10", "as_run": ["Our DFT code calculated the response to a field by perturbation theory in r²SCAN, and the vibrations at Γ from displacements in r²SCAN+rVV10, for the relaxed crystal."], "by_quantity": ["birefringence: r²SCAN, of the electrons alone, at long wavelengths; in size", "electronic permittivity: r²SCAN", "refractive index: r²SCAN, of the electrons alone, at long wavelengths"], "in_general": "Perturbation theory gives the electronic permittivity and, except in most magnets, the Born charges. Where it can't take the ground state's functional, another stands in. Harmonic vibrations give the ions' part. Against measurements, r²SCAN's electronic permittivity was typically 5% off (HSE06's 2%), at worst 31% high or 66% low, and the top frequency 3%. Across 120 crystals, r²SCAN's static permittivity was typically 4% off below 20, and 21% above. Our DFT code gives the electrons' response and force constants. A repeat uses VASP. Our own scripts take slopes where runs give only forces or Berry phases, impose symmetry and sum rules, find the modes, and apply Gonze and Lee's formulas."}, "notes": ["Our DFT code calculated the response to a field by perturbation theory in r²SCAN, and the vibrations at Γ from displacements in r²SCAN+rVV10, for the relaxed crystal."], "structure": {"cell": {"a": 3.958, "b": 26.638, "c": 5.711}, "sites": [["Sr", "4a", 0, 0.0517, 0], ["Sr", "4a", 0, 0.2063, 0.4302], ["Nb", "4a", 0, 0.3375, 0.4654], ["Nb", "4a", 0, 0.4416, 0.9979], ["O", "4a", 0, 0.0488, 0.5231], ["O", "4a", 0, 0.1512, 0.0011], ["O", "4a", 0, 0.2843, 0.6768], ["O", "4a", 0, 0.2999, 0.2004], ["O", "4a", 0, 0.3882, 0.7958], ["O", "4a", 0, 0.4075, 0.303], ["O", "4a", 0, 0.4919, 0.7462]], "relaxed_in": "r²SCAN+rVV10", "starting_structure": "a measured one from the Crystallography Open Database"}, "values": {"electronic_permittivity": "4.38 (in r²SCAN)", "static_permittivity": 43.5, "refractive_index": "2.094 (in r²SCAN)", "birefringence": "0.127 (in r²SCAN)", "lowest_optical_vibration_at_Γ_in_cm⁻¹": 47, "highest_vibration_at_Γ_without_the_longitudinal_shift_in_cm⁻¹": 863, "highest_vibration_at_Γ_with_the_longitudinal_shift_in_cm⁻¹": 874}, "notes_on_the_results": {"notes": ["Electronic permittivity ε∞, with the ions held: 4.63 along a, 4.10 along b and 4.41 along c, with a mean of 4.38. Well below the gap and above the vibrations, the mean gives a refractive index of 2.094, and the birefringence is 0.127.", "Born charges in e, as means over directions, with their range over an element's sites: Sr +2.44 to +2.76, Nb +6.50 to +6.81, O −2.96 to −2.20.", "Static permittivity, with the ions free and the cell held: 63.2 along a, 33.3 along b and 34.1 along c, with a mean of 43.5. Of the 39.1 that the ions add to the mean, 11.9 comes from the vibration at 176 cm⁻¹ (kinetic energy 75% O and 18% Nb), 5.09 from that at 110 cm⁻¹ (47% Sr and 46% Nb) and 4.82 from that at 47 cm⁻¹ (43% Sr, 34% Nb and 22% O). The polar vibrations' mean frequency, weighted by what each adds and taken over inverse squares, is 94 cm⁻¹.", "Optical vibrations at Γ, without the longitudinal shift, run from 47 to 863 cm⁻¹, and number 63. The lowest one's kinetic energy is 43% Sr, 34% Nb and 22% O, and the highest one's 93% O. With the field that a long polar wave brings, the highest frequency in any direction is 874 cm⁻¹, and that vibration's kinetic energy is 87% O and 13% Nb."]}, "run_times": {"this_calculation": ["Our DFT code, r²SCAN+rVV10 finite-difference Γ-point phonons with their ground state (22 atoms, 40 k-points): 2.0 min on 16 vCPUs (AMD EPYC).", "Our DFT code, r²SCAN DFPT permittivity and Born charges with their ground state (22 atoms, 40 k-points, further k-points of its own for the field's response): 19 s on 16 vCPUs (AMD EPYC).", "Together these used 37 vCPU-minutes."]}}